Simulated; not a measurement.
{"formula": "C12H16Cu2N8", "space_group": "Fdd2", "property": "electric field gradients and quadrupole couplings", "method": {"name": "r²SCAN+rVV10", "program": "dft", "known_error": "In our tests on 74 crystals, 83 quadrupole couplings of various elements lay typically 10% from the measured ones, and within 25% four times in five, though small ones can be far off."}, "notes": ["The gradients are for atoms at rest. Vzz is the tensor's principal value of largest size. A coupling is the size of eQVzz/h, for the isotope's tabulated quadrupole moment Q (Stone, IAEA, INDC(NDS)-0833, 2021). A site's number counts its element's sites in the structure's order.", "Our tests had no ²H, and no ¹⁴N in a molecule. Where water or a CH₃, NH₃ or NH₄ group turns, a measured coupling is an average, and can be far smaller.", "The remaining notes are on the crystal's structure and ground state.", "The gap in r²SCAN+rVV10 is typically 20 to 30% too narrow, by our tests."], "caution": "Some of these results are doubtful; see the notes after them.", "structure": {"cell": {"a": 15.59, "b": 24.764, "c": 7.588}, "sites": [["Cu", "16b", 0.0838, 0.1706, 0.012], ["C", "16b", 0.0033, 0.2553, 0.7886], ["C", "16b", 0.0149, 0.4233, 0.8045], ["C", "16b", 0.0391, 0.4814, 0.7633], ["C", "16b", 0.0626, 0.3915, 0.3266], ["C", "16b", 0.0905, 0.3858, 0.7791], ["C", "16b", 0.107, 0.2938, 0.9155], ["N", "16b", 0.0008, 0.3053, 0.7281], ["N", "16b", 0.0008, 0.3691, 0.375], ["N", "16b", 0.0678, 0.2462, 0.9036], ["N", "16b", 0.0676, 0.3296, 0.8112], ["H", "16b", 0.0075, 0.0795, 0.441], ["H", "16b", 0.0376, 0.0894, 0.218], ["H", "16b", 0.0416, 0.2756, 0.2498], ["H", "16b", 0.0707, 0.4833, 0.6345], ["H", "16b", 0.086, 0.4955, 0.8603], ["H", "16b", 0.0879, 0.0541, 0.7455], ["H", "16b", 0.1146, 0.389, 0.6444], ["H", "16b", 0.1076, 0.145, 0.6213]], "relaxed_in": "r²SCAN+rVV10", "starting_structure": "a measured one from the Crystallography Open Database"}, "values": {"sites": {"Cu": {"Vzz_1e21_V_per_m2": 6.9, "asymmetry": 0.86, "Vzz_axis": "at 83° to its shortest bond (to C)", "isotope": "63Cu", "quadrupole_coupling_size_MHz": 36.7, "highest_NQR_line_MHz": 20.5}, "C1": {"Vzz_1e21_V_per_m2": -2.18, "asymmetry": 0.5}, "C2": {"Vzz_1e21_V_per_m2": 0.79, "asymmetry": 0.88}, "C3": {"Vzz_1e21_V_per_m2": -0.55, "asymmetry": 0.38}, "C4": {"Vzz_1e21_V_per_m2": -6.23, "asymmetry": 0.04}, "C5": {"Vzz_1e21_V_per_m2": 4.08, "asymmetry": 0.17}, "C6": {"Vzz_1e21_V_per_m2": -2.19, "asymmetry": 0.17}, "N1": {"Vzz_1e21_V_per_m2": 7.66, "asymmetry": 0.97, "isotope": "14N", "quadrupole_coupling_size_MHz": 3.79, "highest_NQR_line_MHz": 3.76}, "N2": {"Vzz_1e21_V_per_m2": -5.74, "asymmetry": 0.06, "isotope": "14N", "quadrupole_coupling_size_MHz": 2.83, "highest_NQR_line_MHz": 2.17}, "N3": {"Vzz_1e21_V_per_m2": -5.91, "asymmetry": 0.26, "isotope": "14N", "quadrupole_coupling_size_MHz": 2.92, "highest_NQR_line_MHz": 2.38}, "N4": {"Vzz_1e21_V_per_m2": -5.57, "asymmetry": 0.87, "isotope": "14N", "quadrupole_coupling_size_MHz": 2.76, "highest_NQR_line_MHz": 2.66}, "H1": {"Vzz_1e21_V_per_m2": 2.73, "asymmetry": 0.03, "isotope": "2H", "quadrupole_coupling_size_MHz": 0.189, "highest_NQR_line_MHz": 0.143}, "H2": {"Vzz_1e21_V_per_m2": 2.63, "asymmetry": 0.03, "isotope": "2H", "quadrupole_coupling_size_MHz": 0.182, "highest_NQR_line_MHz": 0.138}, "H3": {"Vzz_1e21_V_per_m2": 2.89, "asymmetry": 0.07, "isotope": "2H", "quadrupole_coupling_size_MHz": 0.2, "highest_NQR_line_MHz": 0.154}, "H4": {"Vzz_1e21_V_per_m2": 2.71, "asymmetry": 0.03, "isotope": "2H", "quadrupole_coupling_size_MHz": 0.188, "highest_NQR_line_MHz": 0.142}, "H5": {"Vzz_1e21_V_per_m2": 2.74, "asymmetry": 0.03, "isotope": "2H", "quadrupole_coupling_size_MHz": 0.189, "highest_NQR_line_MHz": 0.144}, "H6": {"Vzz_1e21_V_per_m2": 2.75, "asymmetry": 0.09, "isotope": "2H", "quadrupole_coupling_size_MHz": 0.19, "highest_NQR_line_MHz": 0.147}, "H7": {"Vzz_1e21_V_per_m2": 2.63, "asymmetry": 0.08, "isotope": "2H", "quadrupole_coupling_size_MHz": 0.182, "highest_NQR_line_MHz": 0.14}, "H8": {"Vzz_1e21_V_per_m2": 2.6, "asymmetry": 0.09, "isotope": "2H", "quadrupole_coupling_size_MHz": 0.179, "highest_NQR_line_MHz": 0.139}}}, "ground_state": {"method": "r²SCAN+rVV10", "program": "dft", "energy_above_hull_meV_per_atom": 201, "magnetic_order": "none"}, "notes_on_the_results": {"notes": ["By Löwdin's projections, Cu's d orbitals hold 9.66 electrons, and dxy + dx²−y² − (dxz + dyz)/2 − dz² is −0.06, with z along the axis of Vzz. These counts move charge from anions to cations, so they compare only between sites with like neighbours, and to about 0.03 electron. A positive imbalance makes Vzz more positive, but uneven p orbitals, which aren't counted, often outweigh it.", "Where the asymmetry is near 1, Vzz's sign and axis say little.", "The remaining notes are on the crystal's structure and ground state.", "Its volume ends 6% smaller than in the measured structure from which it began."]}, "run_times": {"this_property": ["r²SCAN+rVV10 single point with electric field gradients (76 atoms, 75 k-points): 58 s on 16 vCPUs (AMD EPYC).", "r²SCAN+rVV10 single point (76 atoms, 75 k-points): 74 s on 16 vCPUs (AMD EPYC).", "Together these used 35 vCPU-minutes."]}}